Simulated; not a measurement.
{"formula": "Mg3AsN", "space_group": "P4/mbm", "property": "infrared spectrum", "method": {"name": "r²SCAN, from the harmonic vibrations at Γ and the Born charges", "program": "dft", "known_error": "In our tests of r²SCAN on 200 measured infrared and Raman lines of 41 crystals, half of the frequencies were within 1.6% and nine in ten within 7%, soft ones worst, but no intensity was compared with a measurement."}, "notes": ["Only a few kinds of bond are examined in naming a mode's motion, so it may also stretch others.", "The lines are at their harmonic, transverse frequencies. Stability away from Γ wasn't calculated. Intensities are areas, averaged over directions and for a mole of the formula as it's written. A relative one has the largest as 100, and is null where symmetry forbids the line. Brackets give the direction of the field that is absorbed. Only the main shares of the kinetic energy are given.", "The remaining notes are on the crystal's structure and ground state.", "The gap in r²SCAN is typically 20 to 30% too narrow, by our tests."], "structure": {"cell": {"a": 5.942, "c": 4.213}, "sites": [["Mg", "2a", 0, 0, 0], ["Mg", "4h", 0.2289, 0.7289, 0.5], ["As", "2d", 0, 0.5, 0], ["N", "2b", 0, 0, 0.5]], "relaxed_in": "r²SCAN", "starting_structure": "a calculated one from the Open Quantum Materials Database"}, "values": {"infrared_active_lines": 10, "strongest_line_cm-1": 549, "its_intensity_km_per_mol": 1684, "total_intensity_km_per_mol": 5004, "highest_polar_longitudinal_frequency_cm-1": 624, "lines": [{"frequency_cm-1": 59, "symmetry": "A1g", "relative_intensity": null, "raman_active": true, "kinetic_energy": "Mg 100%"}, {"frequency_cm-1": 106, "symmetry": "B1u", "relative_intensity": null, "raman_active": false, "kinetic_energy": "As 87%"}, {"frequency_cm-1": 120, "symmetry": "Eu (⊥ c)", "relative_intensity": 22, "raman_active": false, "kinetic_energy": "As 77%, Mg 21%"}, {"frequency_cm-1": 152, "symmetry": "Eu (⊥ c)", "relative_intensity": 35, "raman_active": false, "kinetic_energy": "As 50%, Mg 49%"}, {"frequency_cm-1": 156, "symmetry": "A2u (∥ c)", "relative_intensity": 31, "raman_active": false, "kinetic_energy": "As 52%, Mg 47%"}, {"frequency_cm-1": 175, "symmetry": "Eu (⊥ c)", "relative_intensity": 2, "raman_active": false, "kinetic_energy": "Mg 85%"}, {"frequency_cm-1": 187, "symmetry": "B1u", "relative_intensity": null, "raman_active": false, "kinetic_energy": "Mg 87%"}, {"frequency_cm-1": 188, "symmetry": "Eu (⊥ c)", "relative_intensity": 1, "raman_active": false, "kinetic_energy": "Mg 91%"}, {"frequency_cm-1": 212, "symmetry": "Eg", "relative_intensity": null, "raman_active": true, "kinetic_energy": "Mg 100%"}, {"frequency_cm-1": 273, "symmetry": "A1u", "relative_intensity": null, "raman_active": false, "kinetic_energy": "Mg 69%, N 31%"}, {"frequency_cm-1": 325, "symmetry": "Eu (⊥ c)", "relative_intensity": 37, "raman_active": false, "kinetic_energy": "Mg 77%, N 21%"}, {"frequency_cm-1": 326, "symmetry": "A2u (∥ c)", "relative_intensity": 19, "raman_active": false, "kinetic_energy": "Mg 77%, N 21%"}, {"frequency_cm-1": 333, "symmetry": "B1g", "relative_intensity": null, "raman_active": true, "kinetic_energy": "Mg 100%", "motion": "stretches Mg–N"}, {"frequency_cm-1": 381, "symmetry": "B2g", "relative_intensity": null, "raman_active": true, "kinetic_energy": "Mg 100%"}, {"frequency_cm-1": 479, "symmetry": "A2g", "relative_intensity": null, "raman_active": false, "kinetic_energy": "Mg 100%", "motion": "stretches Mg–N"}, {"frequency_cm-1": 494, "symmetry": "Eu (⊥ c)", "relative_intensity": 0, "raman_active": false, "kinetic_energy": "N 98%", "motion": "stretches Mg–N"}, {"frequency_cm-1": 549, "symmetry": "Eu (⊥ c)", "relative_intensity": 100, "raman_active": false, "kinetic_energy": "N 69%, Mg 31%", "motion": "stretches Mg–N"}, {"frequency_cm-1": 553, "symmetry": "A1u", "relative_intensity": null, "raman_active": false, "kinetic_energy": "N 69%, Mg 31%", "motion": "stretches Mg–N"}, {"frequency_cm-1": 553, "symmetry": "A2u (∥ c)", "relative_intensity": 50, "raman_active": false, "kinetic_energy": "N 68%, Mg 31%", "motion": "stretches Mg–N"}]}, "ground_state": {"method": "r²SCAN", "program": "dft", "energy_above_hull_meV_per_atom": 0, "magnetic_order": "none"}, "notes_on_the_results": {"notes": ["By symmetry, the optical modes are A1g + B1g + B2g + Eg, seen in Raman spectra alone; 3A2u + 7Eu, seen in infrared spectra alone; and 2A1u + A2g + 2B1u, seen in neither.", "The Born charges, as means over directions and each element's atoms, are 2.30 for Mg, −3.37 for As and −3.52 for N. A line's dipole needn't follow from the mean Born charges, since their principal values run from 1.69 to 2.61 for Mg."]}, "run_times": {"this_property": ["r²SCAN DFPT Γ-point phonons, permittivity and Born charges with their ground state (10 atoms, 175 k-points, further k-points of its own for the field's response): 43 s on 16 vCPUs (Intel Xeon)."]}}